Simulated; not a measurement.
{"formula": "InAlP2", "space_group": "P-4m2", "property": "surface energy and band edges", "of": {"face": "(1 1 2)", "termination": "P, with InAl at 0.09 Å beneath it as cut"}, "method": {"name": "r²SCAN on a slab, with HSE06 for the band edges that are marked so", "program": "dft", "known_error": "In our tests on ten faces, ionisation energies were on average 0.4 eV off in HSE06 and 0.8 in r²SCAN, and up to 1.1 and 1.7 too low (MgO), and seven faces' affinities 0.3 and 0.4 eV off on average, and up to 0.9 and 1.2; the surface energy is untested."}, "notes": ["The band edges are the crystal's own, and leave out the face's states in the gap.", "The cut breaks 4.4 Al–P (2.39 Å) and 4.4 In–P (2.54 Å) bonds per nm², for the two new faces together.", "The slab is bare and stoichiometric. A learned potential (PET-OMat) chose its cut and starting positions, from which r²SCAN relaxed it, with its middle held. A reconstruction may have been missed.", "The remaining notes are on the crystal's structure and ground state.", "The gap in r²SCAN is typically 20 to 30% too narrow, by our tests."], "caution": "The crystal's structure or ground state is in some doubt; see the notes after the results.", "values": {"surface_energy_J_per_m2": 0.85, "ionisation_energy_eV": 5.59, "electron_affinity_eV": 3.67, "ionisation_energy_hse06_eV": 5.81, "electron_affinity_hse06_eV": 3.54, "gap_at_face_eV": 1.56, "empty_surface_states_below_conduction_bottom_eV": 0.36, "tensile_surface_stress_averaged_over_directions_N_per_m": 0.5, "outer_atoms_move_out_from_slab_middle_A": {"P": 0.19}}, "structure": {"cell": {"a": 4.017, "c": 5.693}, "sites": [["In", "1a", 0, 0, 0], ["Al", "1c", 0.5, 0.5, 0.5], ["P", "2g", 0, 0.5, 0.2725]], "relaxed_in": "r²SCAN", "starting_structure": "a calculated one, made by putting other elements into a structure from the Materials Project or the Crystallography Open Database and relaxing it with the learned potential PET-OMat", "slab": {"atoms": 40, "thickness_A": 20.1, "surface_cell": {"a": 5.68, "b": 8.04, "gamma": 90.0}}}, "ground_state": {"method": "r²SCAN", "program": "dft", "energy_above_hull_meV_per_atom": 14, "magnetic_order": "none"}, "notes_on_the_results": {"notes": ["The remaining notes are on the crystal's structure and ground state.", "Another structure of this formula, one from Alexandria in space group I-42d, lies 14 meV per atom below the crystal."]}, "run_times": {"this_property": ["The learned potential PET-OMat, first guess at the structure, which DFT may not use (4 atoms): 6 s on 4 vCPUs (Intel Xeon).", "The learned potential PET-OMat, screening and relaxations of candidate slabs, 3 runs (at most 128 atoms): from 24 s (1 face) to 3.0 min (12 faces) on 16 vCPUs, summing to 3.9 min.", "r²SCAN single point, 12 runs: from 6 s (8 atoms, 80 k-points) to 36 s (24 atoms, 20 k-points, cell with vacuum) on 4 vCPUs (AMD EPYC), summing to 3.6 min.", "r²SCAN single point (40 atoms, 12 k-points, cell with vacuum): 20 s on 16 vCPUs (AMD EPYC).", "r²SCAN relaxation in a fixed cell, 6 runs (cell with vacuum): from 10 s (16 atoms, 12 k-points, 5 steps) to 21 s (40 atoms, 6 k-points, 6 steps) on 16 vCPUs (AMD EPYC), summing to 85 s.", "r²SCAN single point with band energies, 3 runs (cell with vacuum): from 21 s (32 atoms, 16 k-points, bands at 17 k-points) to 44 s (24 atoms, 20 k-points, bands at 33 k-points) on 16 vCPUs (AMD EPYC), summing to 1.8 min.", "r²SCAN single point with band energies, 2 runs (4 atoms, bands at 1 k-point): 5 s (108 k-points) and 5 s (72 k-points) on 4 vCPUs (AMD EPYC).", "HSE06 single point with band energies (4 atoms, 108 k-points, bands at 2 k-points): 6 s on 16 vCPUs (AMD EPYC).", "HSE06 single point, 3 runs (cell with vacuum): from 93 s (16 atoms, 9 k-points) to 6.4 min (28 atoms, 6 k-points) on 16 vCPUs (AMD EPYC), summing to 9.7 min.", "Together these used 4.9 vCPU-hours.", "These runs were for 3 cuts of its faces together."]}}